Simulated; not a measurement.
{"formula": "Ac2TiP2N6", "space_group": "R-3m", "property": "Bader charges", "method": {"name": "r²SCAN, with Bader's analysis of the density", "program": "our DFT code", "known_error": "In our tests on over 100 crystals, our DFT code's and VASP's mean charges of an element differed by 0.01 e in the median, and by about 0.3 e at most, in perchlorates, where our DFT code's match a calculation with all the electrons."}, "notes": ["A Bader charge is not an oxidation state: in a salt it's usually smaller, and in an alloy it also counts how the atoms share the space.", "Our own script averages the atoms' charges, and gives any maximum of the density on a bond between two like atoms of a non-metal or metalloid to those atoms.", "The values leave out spin–orbit coupling.", "The remaining notes are on the crystal's structure and ground state.", "The gap in r²SCAN is typically 20 to 30% too narrow, by our tests."], "structure": {"cell": {"a": 5.593, "c": 16.028}, "sites": [["Ac", "6c", 0, 0, 0.2346], ["Ti", "3a", 0, 0, 0], ["P", "6c", 0, 0, 0.4342], ["N", "18h", 0.1624, 0.8376, 0.5904]], "relaxed_in": "r²SCAN", "starting_structure": "a calculated one from the Alexandria database"}, "values": {"mean_charges_e": {"Ac": 2.15, "Ti": 2.21, "P": 2.75, "N": -2.0}, "mean_basin_volumes_Å3": {"Ac": 21.2, "Ti": 7.2, "P": 5.3, "N": 14.1}}, "ground_state": {"method": "r²SCAN", "program": "our DFT code", "energy_above_hull_meV_per_atom": 25, "magnetic_order": "none"}, "run_times": {"this_property": ["Our DFT code, r²SCAN single point with Bader charges (11 atoms, 320 k-points): 19 s on 4 vCPUs (Intel Xeon)."]}}